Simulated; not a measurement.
{"formula": "ScGeNbO6", "space_group": "P4_2nm", "property": "Bader charges", "method": {"name": "r²SCAN, with Bader's analysis of the density", "program": "our DFT code", "known_error": "In our tests on over 100 crystals, our DFT code's and VASP's mean charges of an element differed by 0.01 e in the median, and by about 0.3 e at most, in perchlorates, where our DFT code's match a calculation with all the electrons."}, "notes": ["Sites are numbered by element in the order of the structure's list, and are given only where an element's atoms differ by 0.05 e or more.", "A Bader charge is not an oxidation state: in a salt it's usually smaller, and in an alloy it also counts how the atoms share the space.", "Our own script averages the atoms' charges, and gives any maximum of the density on a bond between two like atoms of a non-metal or metalloid to those atoms.", "The remaining notes are on the crystal's structure and ground state.", "The gap in r²SCAN is typically 20 to 30% too narrow, by our tests."], "structure": {"cell": {"a": 4.654, "c": 9.133}, "sites": [["Sc", "2a", 0, 0, 0], ["Ge", "2a", 0, 0, 0.3301], ["Nb", "2a", 0, 0, 0.6676], ["O", "4c", 0.1835, 0.1835, 0.4888], ["O", "4c", 0.1957, 0.1957, 0.1779], ["O", "4c", 0.2078, 0.2078, 0.8186]], "relaxed_in": "r²SCAN", "starting_structure": "a calculated one from the Alexandria database"}, "values": {"mean_charges_e": {"Sc": 2.14, "Ge": 2.58, "Nb": 2.91, "O": -1.27}, "charges_of_unlike_sites_e": {"O1": -1.29, "O2": -1.28, "O3": -1.24}, "mean_basin_volumes_Å3": {"Sc": 8.3, "Ge": 6.1, "Nb": 9.0, "O": 12.6}}, "ground_state": {"method": "r²SCAN", "program": "our DFT code", "energy_above_hull_meV_per_atom": 64, "magnetic_order": "none"}, "run_times": {"this_property": ["Our DFT code, r²SCAN single point with Bader charges (18 atoms, 192 k-points): 42 s on 4 vCPUs (AMD EPYC)."]}}